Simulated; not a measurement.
{"formula": "Bi6WO12", "space_group": "R-3", "property": "point defect", "of": {"defect": "interstitial H"}, "method": {"name": "HSE06 supercell at one k-point, with the atoms held where r²SCAN+rVV10 left them after a search in PBEsol, and corrected for its size", "program": "VASP 6.6.1, with our DFT code for the band gap and the permittivities, and pydefect 0.10.1 for the correction", "known_error": "Hydrogen's levels were 0.09 eV from measured ones on average in eight semiconductors, though in wide gaps it came out deep where a shallow state is also seen."}, "notes": ["Charges from +1 to −1 were calculated, in a supercell of 76 atoms whose images lie 10.4 Å apart. There, at one mean-value k-point, away from Γ, VASP relaxed twelve defect structures with PBEsol, and then, with r²SCAN+rVV10, the best at each charge that the defect held. A relaxation stops, often at its first step in the second functional, once it is predicted to gain under 4 meV more in the first or 8 meV in the second, and that gain is counted. One that runs out of steps may have up to 50 meV left. The size correction (after Kumagai and Oba) uses a static permittivity of 37 to 82 by axis.", "Only its likeliest places were calculated, so a lower one may have been missed. Only the nearest neighbours are listed, so longer bonds may be left out.", "In such a compound of Bi and W, HSE06's gap may be too wide as well as too narrow, and the levels' depths err with it.", "The remaining notes are on the crystal's structure and ground state.", "Without spin–orbit coupling, a wide gap in r²SCAN+rVV10 of an oxide of Bi is typically within about 10% of the measured edge of absorption.", "With spin–orbit coupling a gap in r²SCAN+rVV10 is usually too narrow, so it needn't be nearer the real one than the gap without."], "values": {"host_band_gap_eV": 3.33, "stable_charges": [1, -1], "further_charges_may_be_stable": true, "transition_levels": [{"charges": "+1/-1", "above_valence_band_eV": 2.91, "below_conduction_band_eV": 0.42}]}, "structure": {"cell": {"a": 10.357, "c": 9.315}, "sites": [["Bi", "18f", 0.0474, 0.2407, 0.6582], ["W", "3a", 0, 0, 0], ["O", "18f", 0.0423, 0.1704, 0.8835], ["O", "18f", 0.0398, 0.2012, 0.3869]], "relaxed_in": "r²SCAN+rVV10", "starting_structure": "a calculated one from the Alexandria database"}, "ground_state": {"method": "r²SCAN+rVV10", "program": "our DFT code", "energy_above_hull_meV_per_atom": 16, "magnetic_order": "none"}, "notes_on_the_results": {"notes": ["VASP then ran HSE06 on three of the defect's structures and on the perfect cell, with the atoms held. Those are the states that were stable in r²SCAN or might become so, and the hybrid hasn't tested any other charge. The valence-band top is the perfect cell's highest level, moved by r²SCAN's step from its k-point to the true top, and the gap of 3.3 eV is HSE06's by our DFT code. These values leave out spin–orbit coupling, which narrows the ground state's gap by 0.53 eV.", "As the Fermi level rises through the gap, the defect's charge goes from +1 to −1. (+1/−1) lies 2.91 eV above the valence-band top and 0.42 eV below the conduction-band bottom. It takes more than one electron at once, but there the charge 0 lies 0.04 eV higher, so near that a negative U isn't shown.", "Counting from the valence-band top, the study from r²SCAN+rVV10's energies, in the same gap, has (+1/−1) at 2.76 eV.", "At a charge of +1, it has 1 O at 0.99 Å. At a charge of −1, it has 2 Bi at 2.04 to 2.24 Å and 2 O at 2.31 to 2.48 Å."]}, "run_times": {"this_property": ["Our DFT code, r²SCAN single point, 2 runs (19 atoms): 6 s (54 k-points) and 16 s (162 k-points) on 4 vCPUs (Intel Xeon 6975P-C).", "Our DFT code, r²SCAN single point with band energies, 3 runs (19 atoms): from 12 s (54 k-points, bands at 40 k-points) to 15 s (54 k-points, bands at 47 k-points) on 4 vCPUs, summing to 39 s.", "Our DFT code, HSE06 single point with band energies (19 atoms, 54 k-points, bands at 3 k-points): 2.0 min on 16 vCPUs (AMD EPYC).", "Our DFT code, r²SCAN DFPT Γ-point phonons, permittivity and Born charges with their ground state (19 atoms, 4×4×4 k-mesh, further k-points of its own for the field's response): 67 s on 16 vCPUs (AMD EPYC).", "pydefect, finite-size charge corrections, 19 runs: 2 to 5 s each on 4 vCPUs (AMD EPYC), summing to 58 s.", "Its runs, timed or not, include those on the perfect crystal, and the semilocal search for the defect's structures."]}}